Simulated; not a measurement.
{"formula": "Pd6AuAs", "space_group": "C2/m", "property": "plasma frequency and Fermi velocity", "method": {"name": "r²SCAN", "program": "The DFT code and BoltzTraP2 26.3.1", "known_error": "In our tests on 28 metals, its plasma frequencies missed the measured ones by 13% in the median and were mostly too high, most of all in the magnets Fe and FeSn, at 1.7 and 2.6 times the measured."}, "notes": ["BoltzTraP2 interpolated the bands from 3946 irreducible k-points. The sums over the Fermi surface are at 300 K, without spin–orbit coupling. The plasma frequency is Drude's, unscreened. All electrons are taken to have one mean free path λ, which isn't calculated. Correlations that make electrons heavier are left out."], "structure": {"cell": {"a": 9.042, "b": 4.267, "c": 6.902, "beta": 112.21}, "sites": [["Pd", "4i", 0.219, 0, 0.3802], ["Pd", "4i", 0.2472, 0, 0.8572], ["Pd", "4i", 0.4828, 0, 0.2745], ["Au", "2a", 0, 0, 0], ["As", "2c", 0, 0, 0.5]], "relaxed_in": "r²SCAN", "starting_structure": "a calculated one from the Alexandria database"}, "values": {"plasma_frequency_eV": 4.56, "rms_fermi_velocity_1e5_m_per_s": 4.77, "resistivity_times_mean_free_path_1e-16_ohm_m2": 12.4, "lowest_plasma_frequency_eV": 4.22, "highest_plasma_frequency_eV": 4.8, "resistivity_times_mean_free_path_along_best_axis_1e-16_ohm_m2": 11.0, "resistivity_times_mean_free_path_along_worst_axis_1e-16_ohm_m2": 14.5}, "ground_state": {"method": "r²SCAN", "program": "dft", "energy_above_hull_meV_per_atom": 50, "magnetic_order": "none"}, "notes_on_the_results": {"notes": ["The plasma frequency is 4.80 eV at 4° from [10−1], 4.65 along b and 4.22 at 12° from [101], with a root mean square of 4.56. On their own k-mesh, these sums have 0.54 states per eV and atom at the Fermi level.", "The resistivity times λ is 11.0 × 10⁻¹⁶ Ω m² along b, 12.4 at 14° from [10−1] and 14.5 at 2° from [101], with a harmonic mean of 12.4."]}, "run_times": {"this_property": ["r²SCAN single point with band energies, 11 runs (8 atoms, 400 k-points): from 12 s (bands at 184 k-points) to 27 s (bands at 986 k-points) on 16 vCPUs (AMD EPYC), summing to 3.5 min.", "BoltzTraP2, band interpolation and Boltzmann transport, 3 runs (8 atoms, 5 bands): from 7 s (184 irreducible k-points) to 14 s (1,357 irreducible k-points) on 4 vCPUs (AMD EPYC), summing to 28 s.", "BoltzTraP2, band interpolation and Boltzmann transport (8 atoms, 5 bands, 3,946 irreducible k-points): 44 s on 32 vCPUs (AMD EPYC).", "Together these used 81 vCPU-minutes."]}}